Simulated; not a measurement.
{"formula": "Na2HPO3", "space_group": "P2_1/c", "property": "elastic stiffness", "method": {"name": "r²SCAN, from the stresses under strains of about 1% with the atoms relaxed, at 0 K", "program": "dft", "known_error": "In our tests of r²SCAN on semiconductors and insulators without moments, the bulk modulus was typically 6% from the measured one (167 crystals), and the shear modulus 4%, mostly too high (57)."}, "notes": ["The constants are the independent ones, in Voigt's notation, with x along a and y in the plane of a and b.", "The first three moduli are a polycrystal's, as Hill's means of Reuss's and Voigt's bounds, and they give the sound speeds and the Debye temperature. The hydrostatic bulk modulus is a single crystal's, in the limit of zero pressure. The minimum conductivity is Cahill's estimate of what vibrations alone would carry in the same solid fully disordered, at high temperature, and isn't the crystal's.", "An elastically stable crystal can still have unstable vibrations.", "The remaining notes are on the crystal's structure and ground state.", "The gap in r²SCAN is typically 20 to 30% too narrow, by our tests."], "values": {"bulk_modulus_GPa": 36.7, "shear_modulus_GPa": 22.0, "young_modulus_GPa": 54.9, "poisson_ratio": 0.25, "elastically_stable": true, "elastic_constants_GPa": {"C11": 47.9, "C12": 19.5, "C13": 25.2, "C22": 55.8, "C23": 29.0, "C33": 98.6, "C44": 26.0, "C55": 26.2, "C66": 18.9, "C15": 0.5, "C25": -1.2, "C35": -2.0, "C46": -3.5}, "density_g_per_cm3": 2.5, "hydrostatic_bulk_modulus_GPa": 34.5, "bulk_modulus_bounds_GPa": [34.5, 38.9], "shear_modulus_bounds_GPa": [21.1, 22.8], "universal_anisotropy_index": 0.52, "bulk_over_shear_modulus": 1.67, "young_moduli_along_x_y_z_GPa": [38.3, 43.7, 77.9], "linear_compressibilities_along_x_y_z_per_TPa": [14.7, 11.2, 3.11], "longitudinal_sound_speed_km_per_s": 5.13, "transverse_sound_speed_km_per_s": 2.96, "mean_sound_speed_km_per_s": 3.29, "debye_temperature_K": 428, "minimum_lattice_thermal_conductivity_W_per_m_K": 1.2}, "structure": {"cell": {"a": 4.987, "b": 6.92, "c": 10.723, "beta": 115.47}, "sites": [["Na", "4e", 0.0258, 0.0615, 0.2552], ["Na", "4e", 0.381, 0.1957, 0.6056], ["H", "4e", 0.4246, 0.5692, 0.5864], ["P", "4e", 0.2573, 0.7383, 0.5729], ["O", "4e", 0.0117, 0.1851, 0.9017], ["O", "4e", 0.1694, 0.6902, 0.9252], ["O", "4e", 0.4631, 0.6232, 0.1846]], "relaxed_in": "r²SCAN", "starting_structure": "a calculated one from the Materials Project"}, "ground_state": {"method": "r²SCAN", "program": "dft", "energy_above_hull_meV_per_atom": 0, "magnetic_order": "none"}, "run_times": {"this_property": ["r²SCAN relaxation in a fixed cell for the elastic constants, 9 runs (28 atoms, 60 k-points): from 13 s (2 steps) to 27 s (6 steps) on 16 vCPUs (AMD EPYC), summing to 3.2 min."]}}